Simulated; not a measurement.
{"formula": "NaH4I", "space_group": "Immm", "property": "spin–orbit splittings at the band edges", "method": {"name": "r²SCAN with spin–orbit coupling", "program": "dft", "known_error": "In our tests on 11 semiconductors with no atom heavier than tellurium, r²SCAN's split-off energies were typically 5% under the measured ones (in Carrier and Wei, arXiv:cond-mat/0403409), while its gaps are usually too narrow, and its spin splittings have had only one test against measurement (Sakano et al., arXiv:1205.3005)."}, "notes": ["The bands, and so the gap, were made self-consistent with spin–orbit coupling, with no atom moved.", "The crystal has an inversion, which with time reversal keeps every level twofold, so no band's spins are split.", "Coordinates of k are in the reciprocal axes of the conventional cell.", "The remaining notes are on the crystal's structure and ground state.", "The gap in r²SCAN+rVV10 is typically 20 to 30% too narrow, by our tests.", "With spin–orbit coupling a gap in r²SCAN+rVV10 is usually too narrow, so it needn't be nearer the real one than the gap without."], "values": {"r²SCAN_gap_without_the_coupling_eV": 5.08, "r²SCAN_gap_with_the_coupling_eV": 4.92, "valence_top_at": "Γ", "conduction_bottom_at": "zone-boundary point k = (0.5, 0.5, 0)", "valence_spin_splitting_meV": 0, "valence_spin_splitting_coefficient_α_eV_Å": 0, "conduction_spin_splitting_meV": 0, "conduction_spin_splitting_coefficient_α_eV_Å": 0}, "structure": {"cell": {"a": 4.362, "b": 4.407, "c": 12.831}, "sites": [["Na", "2a", 0, 0, 0], ["H", "8l", 0, 0.0846, 0.1971], ["I", "2c", 0.5, 0.5, 0]], "relaxed_in": "r²SCAN+rVV10", "starting_structure": "a calculated one from the Alexandria database"}, "ground_state": {"method": "r²SCAN+rVV10", "program": "dft", "energy_above_hull_meV_per_atom": 47, "magnetic_order": "none"}, "notes_on_the_results": {"notes": ["Without the coupling, the valence edge at the zone-boundary point k = (0, 0.5, 0.5) has three levels within 1.69 eV. With it, the second pair of levels there lies 693 meV lower than the first, and the third 1.97 eV lower. The closest fit to one threefold level has a split-off energy of 864 meV. That doesn't count as a value, since levels so far apart may be unrelated, and fit by chance.", "Without the coupling, the conduction edge isn't a threefold level that lies clear of the other bands, so it gets no split-off energy.", "The remaining notes are on the crystal's structure and ground state.", "The crystal's relaxation began in space group P-1 with 6 atoms in the primitive cell, and ended within 0.03 Å of the higher symmetry of space group Immm."]}, "run_times": {"this_property": ["r²SCAN single point, 2 runs (6 atoms): 7 s (96 k-points) and 10 s (360 k-points) on 4 vCPUs (Intel Xeon).", "r²SCAN single point with band energies (6 atoms, 96 k-points, bands at 274 k-points): 7 s on 16 vCPUs (Intel Xeon).", "r²SCAN single point with band energies, 2 runs (6 atoms, 96 k-points): 9 s (bands at 69 k-points) and 12 s (bands at 60 k-points) on 4 vCPUs (Intel Xeon).", "r²SCAN+SOC single point with band energies (6 atoms, 96 k-points, with a search for the band edges over many further k-points): 6 s on 16 vCPUs (Intel Xeon).", "Together these used 6.0 vCPU-minutes."]}}